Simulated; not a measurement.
{"formula": "CaScMg", "space_group": "P4/nmm", "property": "altermagnetism and spin splitting", "method": {"name": "r²SCAN", "program": "dft", "known_error": "Its classing of a given order agreed with a second analysis for all 137 antiferromagnets in our tests, so it is as sure as the calculated order and structure."}, "notes": ["These values belong to the calculated collinear order, which may well not be the real one, and another order would have others.", "The remaining notes are on the crystal's structure and ground state.", "r²SCAN can give a metal moments that are too large, or that the real one lacks, and can choose the wrong order."], "values": {"is_altermagnet": false, "largest_spin_moment_within_a_sphere_μB": 0.29}, "structure": {"origin_choice": 2, "cell": {"a": 3.744, "c": 12.581}, "sites": [["Ca", "2c", 0.25, 0.25, 0.1213], ["Sc", "2c", 0.25, 0.25, 0.428], ["Mg", "2c", 0.25, 0.25, 0.7037]], "relaxed_in": "r²SCAN", "starting_structure": "a calculated one from the Alexandria database"}, "ground_state": {"method": "r²SCAN", "program": "dft", "energy_above_hull_meV_per_atom": 49, "magnetic_order": "antiferromagnetic"}, "notes_on_the_results": {"notes": ["In the calculated order, spins are parallel out to 11.06 Å, and opposed in all of the Sc–Sc pairs at 11.09 Å and in none at 11.23 Å. The real crystal's pattern can be another.", "It isn't an altermagnet, since a translation takes one spin's atoms to the other's, which makes the two spins' bands the same at every k-point. None of the orders that were searched is one."]}}